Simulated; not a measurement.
{"formula": "CdGaON", "space_group": "Pca2_1", "property": "point defect", "of": {"defect": "N vacancy"}, "method": {"name": "r²SCAN supercell at one k-point, searched from several starting structures in PBEsol, corrected for its size, and set against HSE06's band edges", "program": "VASP 6.6.1, with our DFT code for the band edges and the permittivity, and pydefect 0.10.1 for the correction", "known_error": "Seven anion vacancies' levels were 0.6 eV from measured ones on average; formation energies were 0.5 eV off for Schottky and Frenkel pairs, nearly all in halides, and a like calculation of neutral oxygen vacancies was 0.8 eV off."}, "notes": ["Charges from +3 to +1 were calculated, in a supercell of 64 atoms whose images lie 10.5 Å apart. There, at one mean-value k-point, away from Γ, VASP relaxed seven defect structures with PBEsol, and then, with r²SCAN, the best at each charge that the defect held. A relaxation stops, often at its first step in the second functional, once it is predicted to gain under 4 meV more in the first or 8 meV in the second, and that gain is counted. One that runs out of steps may have up to 50 meV left. The size correction (after Kumagai and Oba) uses a static permittivity of 10.1 to 12.8 by axis.", "The remaining notes are on the crystal's structure and ground state.", "The gap of an oxide of Zn, Cd, In or tetravalent Sn in r²SCAN is often half the real one."], "caution": "Some of these results are doubtful; see the notes after them.", "structure": {"cell": {"a": 5.803, "b": 6.92, "c": 5.347}, "sites": [["Cd", "4a", 0.0711, 0.1448, 0], ["Ga", "4a", 0.0909, 0.6051, 0.0097], ["O", "4a", 0.0479, 0.1516, 0.4268], ["N", "4a", 0.1042, 0.5937, 0.3694]], "relaxed_in": "r²SCAN", "starting_structure": "a calculated one from the Open Quantum Materials Database"}, "values": {"host_band_gap_eV": 1.65, "stable_charges": [3, 1], "further_charges_may_be_stable": true, "transition_levels": [{"charges": "+3/+1", "above_valence_band_eV": 0.66, "below_conduction_band_eV": 0.99}], "formation_energy_with_fermi_level_at_valence_band_top_eV": {"+3": -0.9, "+2": -0.17, "+1": 0.42}, "formation_energy_with_fermi_level_in_mid_gap_eV": 1.25, "growth_for_these_energies": {"chemical_potentials_from_elements_at_0_K_eV": {"N": 0.0}, "in_equilibrium_with": ["the phases into which the crystal would decompose, in its place"]}, "capture_of_a_carrier": {"charge_before": 3, "captures": "electron", "zero_phonon_line_eV": 0.92, "relaxation_energy_eV": 0.62, "mean_phonon_energy_meV": 18, "huang_rhys_factor": 33.7, "classical_barrier_to_nonradiative_capture_eV": 0.04, "emission_peak_if_radiative_eV": null, "emission_width_at_300_K_eV": null}}, "ground_state": {"method": "r²SCAN", "program": "our DFT code", "energy_above_hull_meV_per_atom": 51, "magnetic_order": "none"}, "notes_on_the_results": {"notes": ["Aligned by the mean electrostatic potential, HSE06's valence-band top lies 0.55 eV below r²SCAN's, and its conduction-band bottom 0.23 eV above r²SCAN's, whose gap is 0.87 eV with the supercell's settings. Unless it is said below, a deep level stays put while those edges move, so its depth changes by that edge's shift.", "The level (+3/+1) takes more than one electron at once, but there the charge +2 lies 0.07 eV higher, so near that a negative U isn't shown.", "At a charge of +3, its 3 nearest Ga (at first 1.93 Å away) move about 0.4 Å outwards, and its nearest Cd (at first 2.19 Å away) moves about 0.2 Å outwards. At a charge of +1, its 3 nearest Ga (at first 1.93 Å away) move about 0.1 Å outwards, and its nearest Cd (at first 2.19 Å away) moves about 0.35 Å inwards.", "By these energies the crystal can't form from N₂ and O₂ at 1000 K and 1 bar (−1.03 eV for N and −1.10 eV for O), so, of the growths that its competing phases allow, the one that needs the least of those gases is taken, whether or not it is the best. These energies put the crystal 48 meV per atom above its competing phases of other formulas, so it is taken as level with them, which narrows the chemical potentials' range or fixes them.", "At a charge of +3 the defect can capture an electron from the conduction-band bottom, which frees 0.92 eV. The atoms then move, by 5.4 amu^½ Å in mass-weighted distance, and give 0.62 eV to phonons, so the emission peaks at 0.30 eV. Of that relaxation, 0.15 eV is the correction for the cell's size, mostly for the ions' polarisation beyond it. The motion and its forces are only those within the cell. By the forces that set off that motion, the phonons' mean energy is 18 meV, and so the Huang–Rhys factor is 34. That makes the band 0.25 eV wide at half its height in the cold, and 0.43 eV at 300 K. The two states' parabolas cross 0.04 eV up, which is the classical barrier to capture without light. Any error in HSE06's gap passes into these energies. This capture is at the level (+3/+2), 0.73 eV above the valence-band top and 0.92 eV below the conduction-band bottom. That isn't among the levels above, since the state at a charge of +2 misses being stable by 0.07 eV where it comes nearest. In that state, with one unpaired electron and 45% of the atoms' spin on one Cd, two O, two N and one Ga, its 3 nearest Ga (at first 1.93 Å away) move about 0.25 Å outwards, and its nearest Cd (at first 2.19 Å away) moves about 0.2 Å inwards. Stiff modes rule the phonons' mean energy, so the Huang–Rhys factor is a lower bound. By these energies so much of what the capture frees goes to phonons that it would hardly give light, so its peak and width are only for information. In our tests in GaN, this method's emission peaks were 0.15 to 0.9 eV too low.", "No run was made at a negative charge, since the search stops where PBEsol shows no level of the defect's own for more electrons, so such a state isn't ruled out. No search was made for a distortion that traps its electron on the host's atoms, and one so light is taken to stay free.", "With the Fermi level at the valence-band top, O on N's site and a distant vacancy of O together cost 1.9 eV less, so there this vacancy may turn into such a pair. No charge more negative than +1 was calculated. The defect may rearrange again to take more carriers, so which of those are stable isn't known.", "These numbers aren't settled, and are only for information. With the Fermi level at the valence-band top, the formation energy came out at 2.06 eV at a charge of 0. Counted from the valence-band top, the runs put the level (+1/0) at 1.63 eV.", "With the Fermi level less than 0.30 eV above the valence-band top its energy is below zero, so it would form until it had pushed the Fermi level back."]}, "run_times": {"this_property": ["Our DFT code, r²SCAN single point (16 atoms, 48 k-points): 13 s on 4 vCPUs (Intel Xeon 6975P-C).", "Our DFT code, HSE06 single point (16 atoms, 90 k-points): 99 s on 16 vCPUs (AMD EPYC).", "Our DFT code, r²SCAN single point with band energies (16 atoms, 108 k-points, bands at 4 k-points): 3 s on one H100 GPU.", "Our DFT code, r²SCAN DFPT Γ-point phonons, permittivity and Born charges with their ground state (16 atoms, 120 k-points, 1,188-point k-mesh for the density and further k-points of its own for the field's response): 8.2 min on 16 vCPUs (AMD EPYC).", "pydefect, finite-size charge corrections, 12 runs: 2 to 3 s each on 4 vCPUs, summing to 28 s.", "Its runs, timed or not, include those on the perfect crystal, and any on an element, but not those behind its hull of competing phases."]}}